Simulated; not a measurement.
{"material": "amorphous SiO₂/largely crystalline HfO₂ with an oxide layer of 75% Ba and 25% Ag", "family": "dipole layers between amorphous silica and largely crystalline hafnia", "design": {"dopant": "Ba", "codopant": "Ag", "share": 25}, "added_cations_1e14_per_cm2": {"Ag": 1.81, "Ba": 5.44}, "method": "Learned potentials made this structure. NEP89 quenched the two films, and PET-MAD relaxed them, and then, with every mass set to 25 u, melted the middle of the stack at 5000 K, held it at 3200 K for 4.5 ps, cooled it to 1400 K in 9 ps and then to 100 K, and relaxed it. r²SCAN at 500 eV (PAW, Γ point, dipole correction) then relaxed it for up to 12 steps, towards 0.12 eV/Å. Atoms tagged 0 stayed where the potentials put them, and those tagged 2 moved as one body. The undoped stacks' and crystalline oxides' values were calculated beforehand in the DFT code, with the same PAW files. A threshold shift is the vacuum step of a blank, which is the same stack with a layer of HfO₂, less this stack's.", "check_against_measurements": "This method missed its check: for six elements, differences between mean shifts were 0.32 V off, where 0.25 was allowed and predicting no change gives 0.44. That supports a large change's direction, and not its size. The other quantities are unchecked. No measured shift was compared for Ag. No measured shift was compared for Ba.", "limits": "There is no silicon channel, gate metal or fixed charge, and the layer was put at the interface by hand. The potentials have no explicit long-range electrostatics. PET-MAD's energies favour large dipoles more than r²SCAN's do, so it probably exaggerates differences between layers. The slab's free faces can set its gap. The melt's height is fixed by an assumed volume for each oxide, which the added thickness mostly repeats.", "note": "This is one small glass. Its step scatters from glass to glass by 0.6 to 1.2 V, depending on the layer, so only the mean of many is a prediction. A state's shares are as the DFT code divides it among the atoms, and another division would give other shares.", "zero_of_the_shifts": "The blank only adds HfO₂ to HfO₂, which should shift nothing, yet its vacuum step lies 0.26 ± 0.05 V from that of the stack with no layer, for an unknown cause. So the zero of these shifts is unsure by about that much, and those from the blank were mostly more negative than the measured ones.", "threshold_shift_of_all_cells_V": {"mean": -1.365, "standard_error": 0.095, "cells": 126, "mean_from_the_stack_with_no_layer": -1.102}, "r2SCAN": {"vacuum_step_hafnia_less_silica_eV": 0.101, "slab_gap_eV": 3.282, "highest_filled_state_shares": {"O": 0.46, "Si": 0.0, "Hf": 0.02, "Ba": 0.01, "Ag": 0.5}, "lowest_empty_state_shares": {"O": 0.58, "Si": 0.09, "Hf": 0.02, "Ba": 0.19, "Ag": 0.12}, "threshold_shift_V": -1.781, "largest_force_left_eV_per_angstrom": 0.112, "dopants": {"Ag": {"effective_coordination_number": 2.57, "oxygen_bond_angstrom": 2.223, "share_of_its_oxygens_on_Si": 0.0, "share_of_its_oxygens_on_Hf": 1.0}, "Ba": {"effective_coordination_number": 4.87, "oxygen_bond_angstrom": 2.637, "share_of_its_oxygens_on_Si": 0.54, "share_of_its_oxygens_on_Hf": 0.54}}, "Si_O_Si_bridges": 43, "oxygens_on_one_Si": 10, "O_O_bonds": 0}, "structure_from_the_learned_potentials": {"cell_angstrom": [10.5, 10.5, 30.0], "elements": "O O Si O O Si O Si Si O O O Si O O O O O O O O O O Si O O O O O Si Si O Si Si O O O O Si O O O O Si Si O Si Si Si O O Si Si O Si O O O Si O O O Si O Si O O Si O O O Si O O Hf O O O Hf O Hf O O O O O O Hf O O Hf O O O O O Hf O Hf O Hf O Hf O Hf Hf O Hf Hf Hf O Hf O O Hf O O Hf O Hf O Hf O O O O O O O O Hf Hf O Hf O O O O Hf O Hf O O O O O Ba Ag Ba Ba O Ag O O O Ba O Ba Ba", "tags": "101110010000011110111100011001100101111000100010100000101101001000011010121221211211122112111121122211222212222121212122112212211112111222211212111111111111111", "positions_angstrom": [[6.611, 7.487, 11.526], [4.267, 9.809, 9.04], [9.861, 4.276, 12.459], [3.835, 2.011, 15.31], [9.338, 3.219, 13.567], [1.011, 0.326, 6.993], [6.202, 9.382, 7.12], [9.575, 3.388, 15.241], [4.406, 6.244, 7.462], [1.91, 1.123, 5.891], [3.037, 5.492, 7.852], [6.726, 3.792, 5.432], [10.164, 8.204, 6.88], [1.069, 6.264, 10.299], [10.123, 5.669, 13.316], [4.49, 9.138, 12.103], [7.157, 1.992, 11.733], [7.624, 4.59, 7.85], [2.315, 8.784, 10.544], [8.337, 9.484, 11.536], [0.862, 4.014, 11.871], [2.98, 0.532, 10.865], [8.337, 10.475, 8.11], [10.288, 6.881, 9.422], [7.386, 8.302, 9.159], [2.046, 3.897, 9.623], [8.6, 4.373, 16.033], [5.408, 3.419, 7.714], [9.9, 5.67, 8.416], [2.93, 9.581, 11.883], [5.596, 8.059, 12.69], [10.489, 1.35, 7.698], [3.357, 1.663, 6.418], [1.768, 4.918, 10.844], [8.288, 2.269, 6.778], [8.826, 4.12, 11.232], [3.228, 5.076, 11.617], [2.305, 5.798, 13.914], [7.892, 8.198, 10.728], [9.252, 4.658, 5.928], [2.946, 2.609, 7.699], [0.332, 9.541, 6.267], [2.075, 9.813, 13.151], [2.288, 4.052, 8.028], [7.985, 3.82, 6.46], [8.599, 2.178, 9.414], [7.857, 2.925, 10.661], [4.647, 9.438, 7.499], [2.756, 10.008, 9.555], [0.233, 6.815, 6.245], [1.908, 10.267, 8.217], [6.268, 4.406, 8.703], [8.918, 1.454, 8.017], [4.84, 5.424, 6.096], [4.66, 3.375, 15.374], [10.433, 8.205, 8.494], [9.659, 1.859, 15.638], [6.494, 3.766, 10.14], [7.622, 9.087, 7.774], [9.152, 7.123, 10.553], [4.16, 0.255, 6.646], [5.475, 5.844, 8.67], [0.828, 5.624, 14.525], [4.175, 7.852, 7.252], [10.364, 5.351, 6.884], [8.543, 8.26, 6.721], [1.026, 4.237, 7.026], [3.688, 5.485, 13.168], [4.694, 6.732, 13.16], [4.233, 2.712, 5.502], [0.595, 4.142, 15.18], [5.255, 3.833, 6.117], [10.489, 6.043, 19.048], [6.692, 0.757, 24.508], [9.421, 4.22, 19.352], [6.696, 4.256, 24.518], [1.441, 0.755, 24.508], [6.03, 0.776, 20.702], [2.737, 9.497, 24.139], [5.765, 9.069, 18.648], [6.758, 5.902, 20.371], [9.462, 2.504, 22.748], [3.17, 2.461, 19.057], [0.824, 0.774, 20.744], [3.126, 8.255, 17.246], [9.134, 7.756, 24.56], [6.74, 6.003, 22.556], [4.073, 4.32, 19.066], [5.407, 4.238, 20.844], [6.737, 9.506, 22.55], [1.575, 6.002, 20.386], [8.337, 2.464, 19.123], [0.278, 7.821, 20.946], [5.383, 6.039, 18.845], [6.742, 2.513, 22.554], [5.853, 3.21, 18.553], [6.699, 4.509, 16.991], [1.489, 6.001, 22.556], [2.739, 2.5, 24.142], [6.693, 7.758, 24.509], [6.793, 9.36, 20.371], [8.011, 4.314, 20.856], [7.989, 9.503, 24.134], [4.209, 9.499, 22.748], [0.075, 0.754, 23.034], [7.99, 2.502, 24.138], [0.966, 10.007, 16.083], [7.99, 6.003, 24.141], [2.738, 5.998, 24.143], [0.074, 7.753, 23.035], [3.882, 7.75, 24.566], [1.738, 9.43, 20.488], [3.887, 4.249, 24.568], [2.764, 4.353, 20.671], [5.323, 7.751, 23.038], [4.412, 4.339, 16.68], [4.212, 6.001, 22.755], [6.793, 2.668, 20.332], [1.441, 7.75, 24.511], [0.078, 4.254, 23.038], [0.787, 8.999, 18.75], [9.534, 7.91, 19.246], [9.134, 0.751, 24.559], [9.461, 9.505, 22.743], [2.856, 5.985, 18.755], [3.882, 0.745, 24.561], [1.492, 2.51, 22.555], [5.484, 7.72, 20.892], [0.25, 4.253, 20.952], [2.789, 7.619, 20.678], [4.08, 7.775, 19.116], [5.328, 4.253, 23.042], [3.399, 9.778, 19.56], [1.61, 2.659, 20.316], [0.446, 3.0, 18.744], [4.214, 2.503, 22.755], [1.488, 9.502, 22.552], [9.137, 4.252, 24.562], [5.323, 0.751, 23.036], [8.543, 9.74, 19.548], [1.125, 8.312, 16.836], [1.445, 4.253, 24.516], [7.973, 7.48, 20.44], [9.462, 6.004, 22.752], [4.347, 4.149, 13.839], [6.436, 8.703, 13.884], [1.561, 1.298, 14.547], [7.101, 7.769, 17.545], [8.392, 7.151, 14.819], [4.603, 2.46, 11.582], [9.416, 8.095, 17.221], [4.595, 7.204, 16.127], [7.866, 5.35, 18.532], [0.57, 6.88, 15.445], [6.264, 3.125, 15.47], [9.858, 0.759, 17.965], [6.456, 6.179, 15.982], [4.478, 0.729, 17.768], [7.942, 0.424, 13.49]]}, "structure_after_r2SCAN": {"cell_angstrom": [10.5, 10.5, 30.0], "elements": "O O Si O O Si O Si Si O O O Si O O O O O O O O O O Si O O O O O Si Si O Si Si O O O O Si O O O O Si Si O Si Si Si O O Si Si O Si O O O Si O O O Si O Si O O Si O O O Si O O Hf O O O Hf O Hf O O O O O O Hf O O Hf O O O O O Hf O Hf O Hf O Hf O Hf Hf O Hf Hf Hf O Hf O O Hf O O Hf O Hf O Hf O O O O O O O O Hf Hf O Hf O O O O Hf O Hf O O O O O Ba Ag Ba Ba O Ag O O O Ba O Ba Ba", "tags": "101110010000011110111100011001100101111000100010100000101101001000011010121221211211122112111121122211222212222121212122112212211112111222211212111111111111111", "positions_angstrom": [[6.589, 7.472, 11.516], [4.267, 9.809, 9.04], [9.825, 4.208, 12.368], [3.674, 1.997, 14.556], [9.277, 3.147, 13.45], [1.011, 0.326, 6.993], [6.202, 9.382, 7.12], [9.438, 3.297, 15.134], [4.406, 6.244, 7.462], [1.91, 1.123, 5.891], [3.037, 5.492, 7.852], [6.726, 3.792, 5.432], [10.164, 8.204, 6.88], [1.043, 6.247, 10.293], [10.107, 5.591, 13.204], [4.535, 9.24, 12.02], [7.147, 1.93, 11.714], [7.624, 4.59, 7.85], [2.374, 8.674, 10.476], [8.308, 9.463, 11.554], [0.821, 3.921, 11.788], [2.855, 0.452, 10.885], [8.337, 10.475, 8.11], [10.288, 6.881, 9.422], [7.386, 8.302, 9.159], [2.002, 3.87, 9.591], [8.395, 4.247, 15.884], [5.408, 3.419, 7.714], [9.9, 5.67, 8.416], [2.918, 9.465, 11.85], [5.55, 8.089, 12.64], [10.489, 1.35, 7.698], [3.357, 1.663, 6.418], [1.724, 4.881, 10.811], [8.288, 2.269, 6.778], [8.765, 4.12, 11.165], [3.167, 5.091, 11.547], [2.263, 5.636, 13.905], [7.879, 8.187, 10.732], [9.252, 4.658, 5.928], [2.946, 2.609, 7.699], [0.332, 9.541, 6.267], [2.067, 9.529, 13.134], [2.288, 4.052, 8.028], [7.985, 3.82, 6.46], [8.599, 2.178, 9.414], [7.808, 2.893, 10.65], [4.647, 9.438, 7.499], [2.746, 9.964, 9.55], [0.233, 6.815, 6.245], [1.908, 10.267, 8.217], [6.268, 4.406, 8.703], [8.918, 1.454, 8.017], [4.84, 5.424, 6.096], [4.51, 3.274, 15.063], [10.433, 8.205, 8.494], [9.473, 1.753, 15.478], [6.455, 3.723, 10.123], [7.622, 9.087, 7.774], [9.142, 7.122, 10.54], [4.16, 0.255, 6.646], [5.475, 5.844, 8.67], [0.754, 5.509, 14.454], [4.175, 7.852, 7.252], [10.364, 5.351, 6.884], [8.543, 8.26, 6.721], [1.026, 4.237, 7.026], [3.639, 5.515, 13.072], [4.515, 6.853, 13.032], [4.233, 2.712, 5.502], [0.455, 4.046, 15.124], [5.255, 3.833, 6.117], [10.162, 5.933, 18.798], [6.334, 0.653, 24.264], [9.096, 4.124, 19.118], [6.338, 4.152, 24.274], [1.083, 0.65, 24.265], [5.707, 0.673, 20.425], [2.379, 9.393, 23.896], [5.424, 8.974, 18.423], [6.418, 5.804, 20.137], [9.105, 2.4, 22.505], [2.84, 2.345, 18.837], [0.475, 0.672, 20.48], [2.853, 8.173, 17.015], [8.776, 7.652, 24.317], [6.383, 5.899, 22.312], [3.729, 4.216, 18.843], [5.069, 4.132, 20.6], [6.379, 9.402, 22.307], [1.232, 5.906, 20.152], [7.983, 2.391, 18.836], [-0.08, 7.714, 20.687], [5.054, 5.916, 18.589], [6.384, 2.409, 22.31], [5.512, 3.104, 18.336], [6.436, 4.359, 16.82], [1.131, 5.896, 22.312], [2.381, 2.396, 23.898], [6.335, 7.654, 24.266], [6.472, 9.249, 20.139], [7.68, 4.214, 20.614], [7.631, 9.399, 23.891], [3.851, 9.395, 22.505], [-0.283, 0.65, 22.791], [7.632, 2.398, 23.895], [0.702, 9.96, 15.863], [7.632, 5.899, 23.897], [2.38, 5.894, 23.9], [-0.284, 7.649, 22.791], [3.525, 7.646, 24.322], [1.382, 9.32, 20.261], [3.529, 4.145, 24.324], [2.428, 4.258, 20.431], [4.966, 7.647, 22.794], [4.108, 4.105, 16.4], [3.854, 5.897, 22.512], [6.464, 2.57, 20.097], [1.083, 7.646, 24.267], [-0.28, 4.15, 22.795], [0.434, 8.886, 18.516], [9.173, 7.774, 18.977], [8.776, 0.647, 24.316], [9.103, 9.4, 22.499], [2.52, 5.893, 18.518], [3.524, 0.641, 24.318], [1.134, 2.406, 22.311], [5.14, 7.611, 20.638], [-0.086, 4.15, 20.709], [2.444, 7.522, 20.454], [3.747, 7.676, 18.909], [4.97, 4.149, 22.799], [3.037, 9.681, 19.316], [1.277, 2.56, 20.092], [0.128, 2.909, 18.516], [3.856, 2.399, 22.511], [1.13, 9.397, 22.308], [8.779, 4.148, 24.318], [4.965, 0.647, 22.792], [8.201, 9.62, 19.285], [0.873, 8.27, 16.637], [1.087, 4.149, 24.273], [7.634, 7.377, 20.207], [9.104, 5.899, 22.508], [4.487, 4.263, 13.654], [6.369, 8.683, 13.87], [1.308, 1.142, 14.233], [6.726, 7.798, 17.164], [8.223, 6.909, 14.677], [4.593, 2.277, 11.804], [9.082, 8.008, 16.943], [4.279, 6.987, 15.956], [7.554, 5.287, 18.308], [0.417, 6.769, 15.33], [6.07, 2.883, 15.329], [9.582, 0.662, 17.81], [6.166, 5.977, 15.754], [4.187, 0.631, 17.596], [7.848, 0.378, 13.573]]}, "run_times": ["melt and quench of 2 cells with the learned potential PET-MAD, 64 runs (159 atoms): 2,078 to 5,082 s each on 4 vCPUs (AMD EPYC, Intel Xeon).", "r²SCAN relaxation, 126 runs (159 atoms): 127 to 819 s each on 16 vCPUs (AMD EPYC, Intel Xeon).", "HSE06 single point, 4 runs (159 atoms): 568 to 1,014 s each on 16 vCPUs (AMD EPYC, Intel Xeon)."]}